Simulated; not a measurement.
{"formula": "CaY2Ni", "space_group": "P4/mmm", "property": "a calculation that gave no result", "of": {"calculation": "the spins' linear response", "settings": {"transition": "Néel", "functional": "r2SCAN"}}, "method": {"name": "the spins' linear response, for the crystal as relaxed in r²SCAN", "program": "dft"}, "caution": "The crystal's structure or ground state is in some doubt; see the notes after the results.", "structure": {"cell": {"a": 3.45, "c": 9.422}, "sites": [["Ca", "1a", 0, 0, 0], ["Y", "2h", 0.5, 0.5, 0.3308], ["Ni", "1b", 0, 0, 0.5]], "relaxed_in": "r²SCAN", "starting_structure": "a calculated one from the Alexandria database"}, "ground_state": {"method": "r²SCAN", "program": "dft", "energy_above_hull_meV_per_atom": 88, "magnetic_order": "antiferromagnetic"}, "notes_on_the_results": {"notes": ["It stopped with an error.", "The remaining notes are on the crystal's structure and ground state.", "DFT often gives a metal weak moments that the real one lacks, so this one's may not be real."]}, "run_times": {"this_calculation": ["r²SCAN single point (8 atoms, 64 k-points, spin-polarised, light settings): 15 s on 4 vCPUs (Intel Xeon).", "r²SCAN single point with exchange couplings (8 atoms, 400 k-points, spin-polarised): 10 min on 16 vCPUs (AMD EPYC).", "UppASD, classical Heisenberg Monte Carlo temperature scan with the model's ground state, unfinished (2 spins and 106 couplings per cell, supercells of some thousands of spins): 26 s on 16 vCPUs (AMD EPYC).", "Together these used 2.8 vCPU-hours."]}}